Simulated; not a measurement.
{"formula": "CsK3In2Cl6", "space_group": "C2/m", "property": "relaxed structure and formation energy", "method": {"name": "r²SCAN+rVV10", "program": "dft"}, "notes": ["The hull is built from a list of measured and predicted phases of these elements, in the same method. Most of those were relaxed by a learned potential and then loosely by DFT, which in a few left the potential's cell as it was.", "A label such as K1 counts that element's sites, in the structure's order.", "The formation energy is relative to bcc Cs, bcc K, fcc In and Cl₂ molecules.", "Our list of phases has no other structure of this formula, so none was compared.", "The gap of a halide in r²SCAN+rVV10 is typically 25 to 35% too narrow, by our tests."], "structure": {"cell": {"a": 20.01, "b": 4.461, "c": 9.13, "beta": 105.53}, "sites": [["Cs", "2a", 0, 0, 0], ["K", "2c", 0, 0, 0.5], ["K", "4i", 0.3324, 0, 0.1716], ["In", "4i", 0.3296, 0, 0.6727], ["Cl", "4i", 0.1748, 0, 0.5871], ["Cl", "4i", 0.1754, 0, 0.0784], ["Cl", "4i", 0.4909, 0, 0.2699]], "relaxed_in": "r²SCAN+rVV10", "before_relaxation": {"source": "a calculated one from the Alexandria database", "space_group": "C2/m", "cell": {"a": 20.302, "b": 4.599, "c": 9.27, "beta": 104.02}, "sites": [["Cs", "2a", 0, 0, 0], ["K", "2c", 0, 0, 0.5], ["K", "4i", 0.3323, 0, 0.1693], ["In", "4i", 0.3286, 0, 0.6671], ["Cl", "4i", 0.1728, 0, 0.5865], ["Cl", "4i", 0.1744, 0, 0.0837], ["Cl", "4i", 0.4928, 0, 0.2685]]}}, "values": {"formation_energy_eV_per_atom": -1.822, "energy_above_hull_meV_per_atom": 78, "cohesive_energy_eV_per_atom": 3.21, "band_gap_eV": 3.67, "gap_is_direct": false, "least_direct_gap_eV": 3.7, "density_g_per_cm3": 2.93, "volume_Å3_per_atom": 32.71, "magnetic_order": "none", "dimensions_of_bonding": 3, "is_polar": false, "nearest_neighbours_Å": {"In–Cl": 2.98, "K–Cl": 3.03, "Cs–Cl": 3.36}, "neighbours": {"Cs": "6 Cl (4 at 3.36 and 2 at 3.39 Å) [CsCl₆ octahedron, angles 83 to 97°]", "K1 and K2": "6 Cl at 3.03 to 3.37 Å [KCl₆ octahedron, uneven bonds, angles 85 to 95°]", "In": "6 Cl at 2.98 to 3.49 Å [InCl₆ octahedron, uneven bonds, angles 86 to 97°]", "Cl1": "3 In (1 at 2.98 and 2 at 3.24 Å) and 3 K (2 at 3.17 and 1 at 3.37 Å)", "Cl2": "3 K (1 at 3.03 and 2 at 3.17 Å), 2 In at 3.20 Å and 1 Cs at 3.39 Å", "Cl3": "3 K (2 at 3.04 and 1 at 3.06 Å), 2 Cs at 3.36 Å and 1 In at 3.49 Å"}, "lowest_mixture_of_other_formulas": [{"formula": "Cs2KInCl6", "space_group": "Fm-3m", "share_of_atoms": 0.417, "formation_energy_eV_per_atom": -2.057, "structure_is_from": "the Materials Project"}, {"formula": "KCl", "space_group": "Fm-3m", "share_of_atoms": 0.333, "formation_energy_eV_per_atom": -2.288, "structure_is_from": "the Materials Project"}, {"formula": "K3InCl6", "space_group": "P2_1/c", "share_of_atoms": 0.139, "formation_energy_eV_per_atom": -2.017, "structure_is_from": "the Materials Project"}, {"formula": "In", "share_of_atoms": 0.111}], "energy_above_that_mixture_meV_per_atom": 78}, "notes_on_the_results": {"notes": ["DFT reaches this structure both by itself and after a learned potential has taken the relaxation's first steps. No distortion of lower symmetry was looked for, except any that an order of spins or orbitals brings, so the crystal may be unstable against one.", "Through its 6 Cl, In shares edges with 4 In. That count leaves out Cs and K.", "No moments survive from a start with parallel spins.", "The band gap is indirect, from a point near k = (1.04, 0.3, −0.46) to the zone-boundary point k = (1, 0, −0.5). The least direct gap lies at the zone-boundary point k = (1, 0, −0.5). Here k is in the reciprocal axes of the conventional cell."], "on_the_method": {"known_error": "On compounds with a large volume per atom in our tests, it missed measured formation enthalpies by 0.06 eV per atom and volumes by 1.7% on average. Its competing phases and elements may have used any of our builds. Put on one zero, their energies agreed within 0.13 meV per atom in nine of ten, but about one magnetic run in fifty ended in another state."}}, "run_times": {"relaxation_and_ground_state": ["The learned potential PET-MAD, first guess at the structure, which DFT may not use (12 atoms): 14 s on 4 vCPUs (AMD EPYC).", "r²SCAN+rVV10 single point, 2 runs (12 atoms, 24 k-points, spin-polarised): 18 to 19 s each on 4 vCPUs (Intel Xeon).", "r²SCAN+rVV10 relaxation, 2 runs (12 atoms): 12 s (96 k-points, 2 steps) and 24 s (24 k-points, 9 steps) on 16 vCPUs (Intel Xeon).", "r²SCAN+rVV10 relaxation (12 atoms, 15 k-points, 5 steps): 16 s on 4 vCPUs (Intel Xeon).", "r²SCAN+rVV10 single point with band energies, 2 runs (12 atoms, 24 k-points): 4 s (bands at 76 k-points) and 8 s (bands at 32 k-points) on 16 vCPUs.", "r²SCAN+rVV10 single point with band energies (12 atoms, 24 k-points, bands at 15 k-points): 11 s on 4 vCPUs (Intel Xeon).", "Together these used 18 vCPU-minutes."]}}